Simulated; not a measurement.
{"formula": "EuS", "space_group": "Fm-3m", "property": "the band gap in LAK, TASK, mTASK or HLE17, semilocal stand-ins for a hybrid", "method": {"name": "a meta-GGA made for gaps, starting from the crystal as relaxed in r²SCAN+rVV10", "program": "VASP 6.6.1", "settings": {"functional": "mTASK"}, "run_in": "mTASK", "in_general": "Each meta-GGA is self-consistent on the ground state's structure and magnetic order, without spin–orbit coupling. In our tests against measured gaps, mean errors for s–p semiconductors and wide-gap insulators were: TASK +0.1 and −0.5 eV, mTASK +0.4 and +0.5, LAK −0.2 and −2.4, HLE17 −0.3 and −1.7, and r²SCAN −0.6 and −2.5. All were low for oxides with empty d shells, and TASK averaged −0.7 in oxides and fluorides. VASP gives the levels, and our own scripts find the band edges. Any check in GPAW calls Libxc through a wrapper of our own for LAK and HLE17, and makes some of its PAW files afresh.", "caveats": ["In an insulator, potentials of this kind put the f levels of Eu too near the Fermi level. So a real gap that involves them usually comes out too small, and is often missing where the shell holds electrons.", "The ground state's runs didn't search the filling of the open d or f shell, so a state of lower energy, perhaps with a gap, may have been missed."]}, "notes": ["In an insulator, potentials of this kind put the f levels of Eu too near the Fermi level. So a real gap that involves them usually comes out too small, and is often missing where the shell holds electrons."], "structure": {"cell": {"a": 5.835}, "sites": [["Eu", "4a", 0, 0, 0], ["S", "4b", 0.5, 0.5, 0.5]], "relaxed_in": "r²SCAN+rVV10", "starting_structure": "a measured one from the Crystallography Open Database"}, "values": {"band_gap_in_mTASK_in_eV": 0, "excess_of_the_least_direct_gap_over_the_band_gap_in_mTASK_in_eV": null}, "notes_on_the_results": {"notes": ["Band gap in mTASK, by VASP, on the structure and in the magnetic order that r²SCAN+rVV10 gave: none, as the valence and conduction bands overlap, by at least 0.14 eV. It is a half-metal, with a gap of 4.43 eV in the minority spin. It keeps the ground state's symmetry and order of moments, so a gapped state with the orbitals or the charges ordered otherwise would be missed.", "Band gap in r²SCAN+rVV10 itself, by our DFT code in the ground state: none, as the valence and conduction bands overlap, by at least 0.23 eV.", "Moments within atomic spheres in mTASK: Eu 6.84 μB (r²SCAN+rVV10 has 6.77)."]}, "run_times": {"this_calculation": ["VASP, mTASK ground state and band-edge search, including its r²SCAN start (2 atoms, 432 k-points, spin-polarised): 6.5 min on 16 vCPUs (AMD EPYC)."]}}